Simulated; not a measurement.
{"formula": "CaZn10In", "space_group": "Pmmm", "property": "orbital make-up of the electronic states", "method": {"name": "r²SCAN, with Löwdin's projections of the states", "program": "our DFT code", "known_error": "In our tests on 61 crystals, our DFT code and VASP agreed within 0.05 eV on a centre and 1 point on a share nine times in ten, but another choice of orbitals often changes a share by 10 to 60% of itself, and typically moves a centre by 0.1 eV, or by 0.3 for an early metal's d and 0.7 for a metal's p."}, "notes": ["Our DFT code projects the states on free atoms' orbitals, made orthogonal by Löwdin's method, and our own script averages over energy, so counts and shares are approximate.", "A shell's centre is the mean energy of the middle 80% of its filled states, over all its element's atoms, and its marks are the means around their 10% and 90% points. Its count includes its share of the bonds, so a formally empty shell has one too.", "In our tests against measurement (in arXiv:1505.05245 and arXiv:2007.11150), r²SCAN put the d states of Zn and Cd 1.6 to 3.2 eV too high.", "Energies are from the Fermi level, and states are counted down to −17 eV. A shell may have gaps between its marks, so its centre is a mean and needn't be a level. Weight in a distant band can pull a mark far out, and the centre too.", "Densities of states are of both spins, and are converged to about 5%, except beside narrow peaks and in dips. Those at the Fermi level are averaged over about 0.1 eV, so beside a steep edge they take in its tail.", "The empty d shell of Ca is projected on for the shares, and not for the counts.", "The d shell of Ca is wide enough to take in part of the neighbours' states, so its weight at the Fermi level can be too high.", "These states are calculated without spin–orbit coupling, which would split In 5p."], "caution": "Some of these results are doubtful; see the notes after them.", "values": {"filled_shells": {"Zn 3d": {"electrons_per_atom": 10.0, "centre_eV": -7.85, "lower_mark_eV": -8.5, "upper_mark_eV": -7.3}, "In 5s": {"electrons_per_atom": 1.8, "centre_eV": -5.14, "lower_mark_eV": -8.8, "upper_mark_eV": -1.3}, "In 5p": {"electrons_per_atom": 2.9, "centre_eV": -3.51, "lower_mark_eV": -8.2, "upper_mark_eV": -0.7}}, "states_at_the_fermi_level_per_eV_per_atom": 0.3, "mean_states_per_eV_per_atom_in_ranges_from_the_fermi_level": {"−1.5 to 0 eV": 0.31, "−0.3 to 0 eV": 0.3, "0 to 0.3 eV": 0.29, "0 to 1.5 eV": 0.28}, "shares_at_the_fermi_level_percent": {"Ca 3d": 18, "In 5p": 9, "In 5s": 4, "Zn 3d": 2, "the rest": 67}, "states_at_the_fermi_level_per_eV_per_atom_of_its_element": {"Ca 3d": 0.63, "Zn 3d": 0.007, "In 5s": 0.13, "In 5p": 0.33}}, "structure": {"cell": {"a": 4.235, "b": 5.263, "c": 9.15}, "sites": [["Ca", "1a", 0, 0, 0], ["Zn", "1d", 0.5, 0, 0.5], ["Zn", "1f", 0.5, 0.5, 0], ["Zn", "2q", 0, 0, 0.341], ["Zn", "2r", 0, 0.5, 0.1841], ["Zn", "4v", 0.5, 0.2405, 0.2391], ["In", "1g", 0, 0.5, 0.5]], "relaxed_in": "r²SCAN", "starting_structure": "a calculated one from the Alexandria database"}, "ground_state": {"method": "r²SCAN", "program": "our DFT code", "energy_above_hull_meV_per_atom": 110, "magnetic_order": "none"}, "notes_on_the_results": {"notes": ["Within 1.5 eV of the Fermi level the density of states, per eV and atom and averaged over about 0.1 eV, is highest (0.34) at −0.85 eV. Within 1.5 eV of the Fermi level it is lowest (0.26) at +0.70 eV.", "The rest of the states lies in shells that aren't named, such as most elements' outer s, or in no orbital, as between the atoms. At the Fermi level it is so large that the named shells are a poor description. Most metals' empty p shells aren't projected on, so their neighbours' counts and shares take in part of that weight."]}, "run_times": {"this_property": ["Our DFT code, r²SCAN single point with density of states, 2 runs (12 atoms, 252 k-points, 1,456-point k-mesh for the density of states): 24 to 26 s each on 16 vCPUs (AMD EPYC).", "Of these, the runs added for the analysis of the shells (methods run: r²SCAN) used 6.9 vCPU-minutes.", "Of these, the runs added for the analysis of the Fermi level (methods run: r²SCAN) used 6.4 vCPU-minutes.", "A calculation may also rest on runs that weren't added for it."]}}